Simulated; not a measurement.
{"material": "amorphous SiO₂/largely crystalline HfO₂ with an oxide layer of 50% La and 50% Lu, at 10.9×10¹⁴ cations/cm²", "family": "thinner and thicker dipole layers between amorphous silica and largely crystalline hafnia", "design": {"dopant": "La", "codopant": "Lu", "share": 50, "cations": 12}, "added_cations_1e14_per_cm2": {"La": 5.44, "Lu": 5.44}, "method": "Learned potentials made this structure. NEP89 quenched the two films, and PET-MAD relaxed them, and then, with every mass set to 25 u, melted the middle of the stack at 5000 K, held it at 3200 K for 4.5 ps, cooled it to 1400 K in 9 ps and then to 100 K, and relaxed it. r²SCAN at 500 eV (PAW, Γ point, dipole correction) then relaxed it for up to 12 steps, towards 0.12 eV/Å. Atoms tagged 0 stayed where the potentials put them, and those tagged 2 moved as one body. The undoped stacks' and crystalline oxides' values were calculated beforehand in the DFT code, with the same PAW files. A threshold shift is the vacuum step of a blank, which is the same stack with a layer of HfO₂, less this stack's. The blank's layer has as many cations as this one. What HSE06 adds to the blank is taken from a blank with eight. No cell was tested for whether bonds still join the silica to the hafnia.", "check_against_measurements": "At this dose the method failed its check. With La, Al and Y, mean shifts from the blank were 0.37 V off, where predicting no shift gives 0.29, though the three came out in the measured order. From the stack with no layer, which wasn't the check's zero, they were 0.20 V off. The measured values were interpolated or scaled from other doses, and the other elements and quantities are unchecked at this one. Measured with La alone, in other stacks: −55 mV for each 10¹⁴/cm² (Suarez-Segovia et al., IEEE Electron Device Letters), and −0.35 V from a cap of unknown dose (Sato et al., VLSI Symposium 2008). No measured shift was compared for Lu.", "limits": "There is no silicon channel, gate metal or fixed charge, and the layer was put at the interface by hand. The potentials have no explicit long-range electrostatics. PET-MAD's energies favour large dipoles more than r²SCAN's do, so it probably exaggerates differences between layers. The slab's free faces can set its gap. The melt's height is fixed by an assumed volume for each oxide, which the added thickness mostly repeats.", "note": "This is one small glass. Its step scatters from glass to glass by 0.6 to 1.2 V, depending on the layer, so only the mean of many is a prediction. A state's shares are as the DFT code divides it among the atoms, and another division would give other shares.", "zero_of_the_shifts": "The blank only adds HfO₂ to HfO₂, which should shift nothing, yet its vacuum step lies 0.41 ± 0.05 V from that of the stack with no layer, for an unknown cause. So the zero of these shifts is unsure by about that much, and those from the blank were mostly more negative than the measured ones.", "threshold_shift_of_all_cells_V": {"mean": -0.626, "standard_error": 0.07, "cells": 127, "mean_from_the_stack_with_no_layer": -0.213}, "r2SCAN": {"vacuum_step_hafnia_less_silica_eV": -0.901, "slab_gap_eV": 4.21, "highest_filled_state_shares": {"O": 0.89, "Si": 0.0, "Hf": 0.01, "La": 0.05, "Lu": 0.05}, "lowest_empty_state_shares": {"O": 0.45, "Si": 0.0, "Hf": 0.55, "La": 0.0, "Lu": 0.0}, "threshold_shift_V": -1.144, "largest_force_left_eV_per_angstrom": 0.063, "dopants": {"La": {"effective_coordination_number": 5.78, "oxygen_bond_angstrom": 2.444, "share_of_its_oxygens_on_Si": 0.36, "share_of_its_oxygens_on_Hf": 0.61}, "Lu": {"effective_coordination_number": 4.88, "oxygen_bond_angstrom": 2.172, "share_of_its_oxygens_on_Si": 0.38, "share_of_its_oxygens_on_Hf": 0.62}}, "Si_O_Si_bridges": 40, "oxygens_on_one_Si": 16, "O_O_bonds": 0}, "structure_from_the_learned_potentials": {"cell_angstrom": [10.5, 10.5, 31.0], "elements": "O O O O Si O O Si O O O Si O O Si O O Si O O O O O O O O O O Si O Si O Si O O Si O Si O O O O Si O Si O O Si O O Si Si Si O O Si O O O O O Si Si O Si Si O Si Si Si O O O O O O O O O O Hf Hf Hf Hf Hf O Hf O O Hf Hf O O O O O O O O Hf O O O Hf Hf O Hf O O Hf Hf O Hf O O Hf O O O O O O Hf O O Hf Hf Hf O O Hf Hf Hf O Hf O O O O O O O O O O La O O O La O La Lu O La O Lu O O O O O O O O Lu Lu O O La La Lu Lu O", "tags": "010000101011000010001100101101100111011101101010101010001111111000110110212121212221211122121222221122121221111222212111122112112111222211111221111111111111111111111111111111", "positions_angstrom": [[1.927, 1.31, 7.82], [8.056, 1.388, 11.159], [3.949, 4.829, 6.048], [0.362, 1.265, 5.699], [1.901, 1.433, 6.187], [4.692, 8.739, 5.564], [4.251, 6.122, 11.232], [2.369, 4.428, 6.178], [1.376, 0.202, 9.966], [0.579, 6.617, 7.622], [9.138, 6.596, 12.82], [4.181, 5.272, 17.945], [9.398, 4.539, 7.4], [5.057, 4.369, 8.249], [8.849, 8.543, 6.244], [2.846, 0.21, 5.672], [8.018, 10.08, 13.04], [0.757, 1.27, 8.936], [10.086, 7.746, 5.523], [2.122, 8.178, 6.043], [10.168, 10.128, 11.781], [8.694, 6.891, 10.143], [7.41, 8.107, 5.611], [7.438, 3.297, 8.625], [5.984, 3.169, 10.699], [5.612, 6.641, 6.858], [5.237, 7.866, 9.634], [1.82, 9.672, 14.209], [5.364, 5.053, 6.818], [8.915, 4.498, 11.201], [6.76, 2.194, 11.758], [6.166, 9.104, 7.682], [8.04, 3.655, 7.148], [0.976, 4.404, 12.054], [0.382, 5.198, 9.732], [8.996, 8.288, 9.417], [9.86, 1.13, 8.132], [7.904, 3.068, 14.622], [4.974, 9.074, 12.312], [0.333, 2.616, 9.958], [2.357, 2.89, 5.625], [1.51, 1.648, 13.904], [8.389, 6.076, 11.516], [6.804, 4.389, 6.337], [0.004, 4.009, 10.823], [1.598, 4.3, 7.634], [3.116, 0.402, 12.118], [5.981, 8.136, 6.375], [5.636, 1.059, 12.102], [1.528, 5.65, 5.424], [4.562, 10.43, 11.545], [9.491, 1.085, 6.544], [6.211, 4.014, 9.348], [8.904, 10.156, 6.093], [3.611, 9.394, 7.87], [0.962, 7.053, 6.105], [7.131, 2.947, 13.138], [1.743, 8.314, 11.462], [8.124, 9.423, 10.246], [0.033, 8.645, 9.61], [7.11, 1.985, 15.559], [8.528, 10.355, 11.536], [5.627, 6.577, 10.507], [8.875, 8.168, 7.818], [4.966, 9.235, 8.761], [0.256, 5.11, 8.137], [6.544, 5.549, 9.681], [2.655, 0.507, 13.727], [3.306, 9.262, 6.271], [0.823, 9.416, 10.785], [4.806, 10.369, 9.923], [8.444, 2.309, 6.324], [2.57, 6.515, 25.514], [2.686, 0.298, 21.91], [2.566, 1.266, 25.517], [9.901, 8.592, 15.467], [6.068, 8.955, 25.573], [9.536, 0.075, 22.001], [4.315, 1.306, 23.563], [0.405, 5.879, 15.84], [9.568, 5.144, 24.043], [4.318, 2.559, 25.147], [0.819, 7.808, 25.144], [10.29, 2.27, 18.264], [7.817, 7.808, 25.144], [7.26, 5.325, 19.696], [7.732, 6.294, 21.337], [4.525, 0.213, 19.702], [7.817, 1.308, 23.562], [0.818, 2.558, 25.145], [0.791, 0.9, 21.263], [2.568, 8.956, 25.576], [4.449, 3.662, 18.027], [0.819, 4.029, 23.756], [0.814, 1.307, 23.561], [2.568, 3.707, 25.574], [9.566, 6.512, 25.515], [7.815, 6.558, 23.56], [6.419, 2.434, 21.221], [0.248, 7.702, 21.54], [6.066, 6.515, 25.515], [9.568, 3.704, 25.568], [3.956, 8.206, 20.489], [2.57, 10.394, 24.048], [0.576, 5.821, 17.997], [6.068, 1.266, 25.517], [6.068, 5.144, 24.044], [6.19, 7.628, 21.504], [9.523, 1.984, 20.231], [5.837, 3.844, 19.909], [4.445, 1.267, 21.447], [7.817, 9.281, 23.757], [6.068, 10.395, 24.047], [9.568, 8.952, 25.568], [6.068, 3.706, 25.571], [7.945, 1.115, 21.222], [4.316, 6.556, 23.558], [4.425, 5.577, 19.581], [6.581, 8.14, 18.741], [0.906, 9.289, 20.694], [5.939, 5.135, 21.875], [4.318, 4.029, 23.757], [4.317, 7.806, 25.145], [9.267, 6.421, 18.367], [9.687, 3.977, 17.418], [7.818, 2.559, 25.145], [5.86, 9.186, 20.227], [0.951, 4.584, 21.198], [4.318, 9.279, 23.758], [2.641, 5.402, 21.945], [5.762, 7.963, 16.862], [4.386, 6.498, 21.405], [9.569, 10.394, 24.045], [0.822, 9.28, 23.758], [2.568, 5.144, 24.044], [7.817, 4.031, 23.756], [6.092, 10.476, 21.912], [7.006, 3.094, 18.462], [3.963, 0.726, 14.614], [1.493, 2.748, 21.39], [4.025, 2.93, 20.507], [9.568, 1.262, 25.517], [0.817, 6.555, 23.56], [1.39, 1.038, 19.253], [9.622, 5.305, 21.895], [8.956, 8.63, 17.857], [8.93, 7.851, 20.95], [1.419, 2.464, 17.014], [2.93, 6.563, 13.657], [6.047, 10.44, 14.455], [6.722, 6.576, 11.823], [10.097, 0.091, 14.395], [2.692, 2.749, 18.826], [9.441, 2.514, 14.466], [2.53, 9.257, 18.982], [9.29, 0.805, 17.379], [7.762, 5.083, 17.525], [6.678, 9.847, 16.672], [5.421, 5.91, 17.138], [0.959, 6.495, 20.188], [2.694, 5.601, 17.428], [7.936, 4.598, 15.182], [0.954, 7.891, 17.77], [7.69, 7.116, 16.444], [3.814, 8.466, 17.142], [7.216, 1.189, 17.582], [9.079, 6.654, 14.919], [7.434, 0.049, 19.613], [5.534, 8.118, 14.866], [0.932, 3.563, 15.054], [2.042, 7.773, 15.613], [2.13, 6.266, 11.757], [4.907, 7.189, 13.189], [1.06, 4.103, 19.221]]}, "structure_after_r2SCAN": {"cell_angstrom": [10.5, 10.5, 31.0], "elements": "O O O O Si O O Si O O O Si O O Si O O Si O O O O O O O O O O Si O Si O Si O O Si O Si O O O O Si O Si O O Si O O Si Si Si O O Si O O O O O Si Si O Si Si O Si Si Si O O O O O O O O O O Hf Hf Hf Hf Hf O Hf O O Hf Hf O O O O O O O O Hf O O O Hf Hf O Hf O O Hf Hf O Hf O O Hf O O O O O O Hf O O Hf Hf Hf O O Hf Hf Hf O Hf O O O O O O O O O O La O O O La O La Lu O La O Lu O O O O O O O O Lu Lu O O La La Lu Lu O", "tags": "010000101011000010001100101101100111011101101010101010001111111000110110212121212221211122121222221122121221111222212111122112112111222211111221111111111111111111111111111111", "positions_angstrom": [[1.927, 1.31, 7.82], [8.057, 1.35, 11.127], [3.949, 4.829, 6.048], [0.362, 1.265, 5.699], [1.901, 1.433, 6.187], [4.692, 8.739, 5.564], [4.269, 6.039, 11.118], [2.369, 4.428, 6.178], [1.395, 0.197, 9.945], [0.579, 6.617, 7.622], [9.183, 6.576, 12.734], [4.308, 5.057, 17.792], [9.398, 4.539, 7.4], [5.057, 4.369, 8.249], [8.849, 8.543, 6.244], [2.846, 0.21, 5.672], [8.058, 10.029, 13.021], [0.757, 1.27, 8.936], [10.086, 7.746, 5.523], [2.122, 8.178, 6.043], [10.193, 10.1, 11.743], [8.73, 6.849, 10.082], [7.41, 8.107, 5.611], [7.438, 3.297, 8.625], [5.974, 3.151, 10.682], [5.612, 6.641, 6.858], [5.224, 7.846, 9.597], [1.869, 9.558, 14.174], [5.364, 5.053, 6.818], [8.906, 4.465, 11.148], [6.76, 2.155, 11.722], [6.166, 9.104, 7.682], [8.04, 3.655, 7.148], [0.956, 4.35, 12.057], [0.408, 5.175, 9.734], [9.017, 8.275, 9.41], [9.86, 1.13, 8.132], [7.969, 2.933, 14.515], [5.028, 9.013, 12.265], [0.335, 2.602, 9.944], [2.357, 2.89, 5.625], [1.541, 1.532, 13.823], [8.406, 6.049, 11.455], [6.804, 4.389, 6.337], [-0.007, 3.978, 10.813], [1.598, 4.3, 7.634], [3.141, 0.315, 12.084], [5.981, 8.136, 6.375], [5.648, 1.021, 12.091], [1.528, 5.65, 5.424], [4.595, 10.381, 11.531], [9.491, 1.085, 6.544], [6.211, 4.004, 9.341], [8.904, 10.156, 6.093], [3.611, 9.394, 7.87], [0.962, 7.053, 6.105], [7.127, 2.943, 13.077], [1.772, 8.279, 11.396], [8.132, 9.382, 10.249], [0.051, 8.648, 9.569], [7.211, 1.825, 15.45], [8.554, 10.327, 11.522], [5.643, 6.548, 10.436], [8.875, 8.168, 7.818], [4.966, 9.235, 8.761], [0.256, 5.11, 8.137], [6.585, 5.545, 9.608], [2.689, 0.398, 13.694], [3.306, 9.262, 6.271], [0.849, 9.4, 10.75], [4.838, 10.367, 9.91], [8.444, 2.309, 6.324], [2.724, 6.268, 25.355], [2.836, 0.054, 21.742], [2.719, 1.018, 25.358], [10.005, 8.432, 15.432], [6.221, 8.708, 25.414], [9.675, -0.156, 21.844], [4.468, 1.058, 23.404], [0.534, 5.74, 15.714], [9.722, 4.897, 23.884], [4.472, 2.311, 24.988], [0.973, 7.56, 24.985], [10.435, 2.068, 18.098], [7.97, 7.561, 24.985], [7.397, 5.094, 19.552], [7.885, 6.054, 21.182], [4.694, -0.017, 19.548], [7.971, 1.061, 23.403], [0.972, 2.31, 24.986], [0.932, 0.654, 21.104], [2.722, 8.708, 25.417], [4.572, 3.447, 17.852], [0.973, 3.782, 23.597], [0.968, 1.059, 23.402], [2.722, 3.459, 25.415], [9.72, 6.265, 25.356], [7.969, 6.31, 23.401], [6.556, 2.191, 21.05], [0.395, 7.437, 21.4], [6.22, 6.267, 25.355], [9.722, 3.456, 25.409], [4.118, 7.969, 20.389], [2.724, 10.147, 23.889], [0.734, 5.628, 17.896], [6.221, 1.018, 25.358], [6.221, 4.897, 23.884], [6.351, 7.376, 21.365], [9.66, 1.769, 20.074], [5.97, 3.612, 19.755], [4.596, 1.04, 21.284], [7.971, 9.033, 23.598], [6.222, 10.147, 23.888], [9.722, 8.705, 25.409], [6.222, 3.459, 25.412], [8.102, 0.893, 21.066], [4.469, 6.308, 23.398], [4.556, 5.346, 19.429], [6.726, 7.902, 18.629], [1.034, 9.034, 20.581], [6.089, 4.883, 21.724], [4.471, 3.781, 23.598], [4.471, 7.559, 24.986], [9.407, 6.19, 18.228], [9.838, 3.764, 17.255], [7.972, 2.311, 24.986], [6.009, 8.945, 20.108], [1.108, 4.322, 21.049], [4.472, 9.031, 23.599], [2.796, 5.148, 21.789], [5.882, 7.762, 16.767], [4.54, 6.247, 21.26], [9.723, 10.146, 23.886], [0.975, 9.033, 23.599], [2.722, 4.896, 23.885], [7.971, 3.783, 23.596], [6.251, 10.24, 21.764], [7.136, 2.892, 18.306], [3.993, 0.616, 14.587], [1.648, 2.492, 21.228], [4.16, 2.69, 20.34], [9.722, 1.014, 25.358], [0.97, 6.308, 23.401], [1.516, 0.791, 19.093], [9.769, 5.055, 21.736], [9.1, 8.424, 17.796], [9.091, 7.599, 20.773], [1.539, 2.254, 16.854], [2.949, 6.474, 13.543], [6.069, 10.31, 14.402], [6.745, 6.535, 11.751], [10.142, -0.034, 14.406], [2.841, 2.486, 18.638], [9.477, 2.366, 14.268], [2.69, 9.04, 18.898], [9.429, 0.621, 17.174], [7.896, 4.881, 17.39], [6.742, 9.666, 16.578], [5.554, 5.696, 16.998], [1.117, 6.246, 20.04], [2.827, 5.418, 17.273], [8.074, 4.446, 15.103], [1.08, 7.691, 17.698], [7.789, 6.947, 16.333], [3.931, 8.234, 17.087], [7.35, 0.976, 17.47], [9.195, 6.528, 14.837], [7.614, -0.194, 19.465], [5.554, 7.97, 14.79], [0.928, 3.461, 14.925], [2.152, 7.627, 15.536], [2.132, 6.208, 11.661], [4.93, 7.092, 13.108], [1.222, 3.862, 19.072]]}, "run_times": ["melt and quench of 2 cells with the learned potential PET-MAD, 64 runs (174 atoms): 2,757 to 5,370 s each on 4 vCPUs (AMD EPYC, Intel Xeon).", "r²SCAN relaxation, 128 runs (174 atoms): 119 to 1,285 s each on 16 vCPUs (AMD EPYC, Intel Xeon).", "HSE06 single point, 3 runs (174 atoms): 583 to 1,109 s each on 16 vCPUs (AMD EPYC, Intel Xeon)."]}